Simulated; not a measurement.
{"formula": "C12H16Cl2N4O5", "space_group": "P-1", "property": "spin–orbit splittings at the band edges", "method": {"name": "r²SCAN with spin–orbit coupling", "program": "dft", "known_error": "In our tests on 11 semiconductors with no atom heavier than tellurium, r²SCAN's split-off energies were typically 5% under the measured ones (in Carrier and Wei, arXiv:cond-mat/0403409), while its gaps are usually too narrow, and its spin splittings have had only one test against measurement (Sakano et al., arXiv:1205.3005)."}, "notes": ["The bands, and so the gap, were made self-consistent with spin–orbit coupling, with no atom moved.", "The crystal has an inversion, which with time reversal keeps every level twofold, so no band's spins are split.", "Coordinates of k are in the reciprocal axes of the conventional cell.", "The remaining notes are on the crystal's structure and ground state.", "In a crystal of molecules, the gap in r²SCAN+rVV10 was typically 35 to 45% narrower than by G₀W₀ in our tests."], "structure": {"cell": {"a": 7.744, "b": 9.028, "c": 10.946, "alpha": 80.75, "beta": 80.99, "gamma": 83.11}, "sites": [["C", "2i", 0.0215, 0.2498, 0.3028], ["C", "2i", 0.0211, 0.713, 0.8182], ["C", "2i", 0.0703, 0.6702, 0.6074], ["C", "2i", 0.1499, 0.5985, 0.8487], ["C", "2i", 0.1575, 0.1085, 0.7258], ["C", "2i", 0.1866, 0.0702, 0.8499], ["C", "2i", 0.1923, 0.5604, 0.9775], ["C", "2i", 0.241, 0.5168, 0.7531], ["C", "2i", 0.2479, 0.0226, 0.6399], ["C", "2i", 0.3061, 0.951, 0.8864], ["C", "2i", 0.3369, 0.9091, 0.0176], ["C", "2i", 0.4023, 0.8672, 0.7939], ["H", "2i", 0.0485, 0.2254, 0.109], ["H", "2i", 0.0491, 0.6892, 0.5106], ["H", "2i", 0.0661, 0.203, 0.697], ["H", "2i", 0.1224, 0.1604, 0.3261], ["H", "2i", 0.1145, 0.135, 0.9199], ["H", "2i", 0.1449, 0.6241, 0.1408], ["H", "2i", 0.2243, 0.6929, 0.2999], ["H", "2i", 0.2313, 0.5181, 0.3228], ["H", "2i", 0.2338, 0.0398, 0.5417], ["H", "2i", 0.2631, 0.9523, 0.1835], ["H", "2i", 0.2619, 0.5004, 0.5665], ["H", "2i", 0.3988, 0.3671, 0.8548], ["H", "2i", 0.4243, 0.3503, 0.6959], ["H", "2i", 0.4171, 0.3013, 0.2565], ["H", "2i", 0.4312, 0.8443, 0.6084], ["H", "2i", 0.4479, 0.279, 0.0966], ["O", "2i", 0.109, 0.6537, 0.0537], ["O", "2i", 0.168, 0.608, 0.2817], ["O", "2i", 0.2331, 0.9889, 0.0965], ["O", "2i", 0.2935, 0.452, 0.0107], ["O", "2i", 0.4486, 0.8093, 0.0508], ["N", "2i", 0.1969, 0.5605, 0.6363], ["N", "2i", 0.3649, 0.4036, 0.7685], ["N", "2i", 0.3636, 0.906, 0.675], ["N", "2i", 0.4773, 0.2466, 0.1845], ["Cl", "2i", 0.3072, 0.8786, 0.3575], ["Cl", "2i", 0.3642, 0.3481, 0.4496]], "relaxed_in": "r²SCAN+rVV10", "starting_structure": "a measured one from the Crystallography Open Database"}, "values": {"r²SCAN_gap_without_the_coupling_eV": 2.87, "r²SCAN_gap_with_the_coupling_eV": 2.87, "valence_top_at": "zone-boundary point k = (0, 0, 0.5)", "conduction_bottom_at": "Γ", "valence_spin_splitting_meV": 0, "valence_spin_splitting_coefficient_α_eV_Å": 0, "conduction_spin_splitting_meV": 0, "conduction_spin_splitting_coefficient_α_eV_Å": 0}, "ground_state": {"method": "r²SCAN+rVV10", "program": "dft", "energy_above_hull_meV_per_atom": 156, "magnetic_order": "none"}, "notes_on_the_results": {"notes": ["Without the coupling, neither edge is a threefold level that lies clear of the other bands, so no split-off energy is given."]}, "run_times": {"this_property": ["r²SCAN single point, 2 runs (78 atoms): 14 s (18 k-points) and 47 s (60 k-points) on 16 vCPUs (Intel Xeon).", "r²SCAN single point with band energies, 4 runs (78 atoms, 18 k-points): from 13 s (bands at 16 k-points) to 86 s (bands at 65 k-points) on 16 vCPUs, summing to 2.4 min.", "r²SCAN+SOC single point with band energies (78 atoms, 18 k-points, with a search for the band edges over many further k-points): 60 s on 16 vCPUs (Intel Xeon).", "Together these used 70 vCPU-minutes."]}}